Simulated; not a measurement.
{"formula": "RbPb2Br5", "space_group": "I4/mcm", "property": "the band gap in LAK, TASK, mTASK or HLE17, semilocal stand-ins for a hybrid", "method": {"name": "a meta-GGA made for gaps, starting from the crystal as relaxed in r²SCAN+rVV10", "program": "VASP 6.6.1", "settings": {"functional": "HLE17"}, "run_in": "HLE17", "in_general": "Each meta-GGA is self-consistent on the ground state's structure and magnetic order, without spin–orbit coupling. Against measured gaps, our mean signed errors for s–p semiconductors and for insulators over 4.5 eV were: TASK +0.1 and −0.5 eV, mTASK +0.4 and +0.5, LAK −0.2 and −2.4, HLE17 −0.3 and −1.7, and r²SCAN −0.6 and −2.5. All were low for oxides with empty d shells, and TASK averaged −0.7 in oxides and fluorides. VASP gives the levels, and our own scripts find the band edges. Any check in GPAW calls Libxc through a wrapper of our own for LAK and HLE17, and makes some of its PAW files afresh.", "caveats": ["HLE17's authors scaled its exchange and correlation empirically, partly to match semiconductors' measured band gaps, and this crystal may have been among those used."]}, "values": {"band_gap_in_HLE17_in_eV": 3.69, "excess_of_the_least_direct_gap_over_the_band_gap_in_HLE17_in_eV": 0.12}, "structure": {"cell": {"a": 8.394, "c": 14.41}, "sites": [["Rb", "4a", 0, 0, 0.25], ["Pb", "8h", 0.1633, 0.6633, 0], ["Br", "4c", 0, 0, 0], ["Br", "16l", 0.1549, 0.6549, 0.3629]], "relaxed_in": "r²SCAN+rVV10", "starting_structure": "a measured one from the Crystallography Open Database"}, "notes_on_the_results": {"notes": ["Band gap in HLE17, by VASP, on the structure that r²SCAN+rVV10 gave: 3.69 eV, indirect, from a point near k = (0.56, 0, 0.04) to the zone-boundary point k = (0, 0, 1). The least direct gap is 3.81 eV, at the zone-boundary point k = (0, 0, 1). Here k is in the reciprocal axes of the conventional cell.", "Band gap in r²SCAN+rVV10 itself, by our DFT code in the ground state: 3.35 eV, indirect, from a point near k = (0.56, 0, 0.03) to the zone-boundary point k = (0, 0, 1)."]}, "run_times": {"this_calculation": ["VASP, HLE17 ground state and band-edge search (16 atoms, 16 k-points): 8.5 min on 16 vCPUs (Intel Xeon)."]}}